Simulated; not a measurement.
{"formula": "LaYbO3", "space_group": "Pnma", "property": "orbital make-up of the electronic states", "method": {"name": "r²SCAN, with Löwdin's projections of the states", "program": "our DFT code", "known_error": "In our tests on 61 crystals, our DFT code and VASP agreed within 0.05 eV on a centre and 1 point on a share nine times in ten, but another choice of orbitals often changes a share by 10 to 60% of itself, and typically moves a centre by 0.1 eV, or by 0.3 for an early metal's d and 0.7 for a metal's p."}, "notes": ["Our DFT code projects the states on free atoms' orbitals, made orthogonal by Löwdin's method, and our own script averages over energy, so counts and shares are approximate.", "A shell's centre is the mean energy of the middle 80% of its filled states, over all its element's atoms, and its marks are the means around their 10% and 90% points. Its count includes its share of the bonds, so a formally empty shell has one too.", "What a shell has below the lowest energy that is counted, as in the 2s bands of N, O and F, is left out, so its count can be short.", "Energies are from the valence-band top, and states are counted down to −12 eV. A shell may have gaps between its marks, so its centre is a mean and needn't be a level. Weight in a distant band can pull a mark far out, and the centre too.", "The shares of the highest filled and the lowest empty state are means over any states that are degenerate with them. Those within 0.3 eV can differ, since a flatter band nearby can outweigh that state.", "The rest of the states lies in shells that aren't named, such as most elements' outer s, or in no orbital, as between the atoms. Most metals' empty p shells aren't projected on, so their neighbours' counts and shares take in part of that weight.", "The d shells of La and Yb are wide enough to take in part of the neighbours' states, so their weight in the filled states can be too high.", "The f shell of La is empty in the free atom, so its count is mixed in from other states, and its weight in the filled states depends much on the projection.", "These states are calculated without spin–orbit coupling, which would split Yb 4f.", "The remaining notes are on the crystal's structure and ground state.", "r²SCAN binds trivalent Yb too weakly, by about 0.6 eV for each Yb atom beyond its usual error, and divalent YbCl₂ by 0.4, in our tests against measurement. It also puts Yb's filled 4f levels too high, which narrows the gap of a compound of divalent Yb or closes it.", "Beside the open 4f shell of trivalent Ce, Eu or Yb, the gap in r²SCAN usually opens at the 4f levels, and was 4 to 8 times too narrow in our tests on five oxides.", "With spin–orbit coupling a gap in r²SCAN is usually too narrow, so it needn't be nearer the real one than the gap without.", "r²SCAN can choose the wrong magnetic order, or give one to a crystal that really has none."], "caution": "The crystal's structure or ground state is in some doubt; see the notes after the results.", "structure": {"cell": {"a": 6.015, "b": 8.406, "c": 5.835}, "sites": [["La", "4c", 0.0491, 0.25, 0.4845], ["Yb", "4a", 0, 0, 0], ["O", "4c", 0.4452, 0.25, 0.6225], ["O", "8d", 0.1975, 0.5658, 0.6966]], "relaxed_in": "r²SCAN", "starting_structure": "a calculated one from the Materials Project"}, "values": {"filled_shells": {"La 5d": {"electrons_per_atom": 1.2, "centre_eV": -2.93, "lower_mark_eV": -3.9, "upper_mark_eV": -1.7}, "La 4f": {"electrons_per_atom": 0.2, "centre_eV": -2.12, "lower_mark_eV": -3.4, "upper_mark_eV": -1.0}, "Yb 5d": {"electrons_per_atom": 1.1, "centre_eV": -3.05, "lower_mark_eV": -3.9, "upper_mark_eV": -1.9}, "Yb 4f": {"electrons_per_atom": 13.0, "centre_eV": -1.49, "lower_mark_eV": -2.7, "upper_mark_eV": -0.5}, "O 2p": {"electrons_per_atom": 4.8, "centre_eV": -2.47, "lower_mark_eV": -3.7, "upper_mark_eV": -1.2}}, "shares_within_0.3_eV_of_the_valence_band_top_percent": {"Yb 4f": 76, "O 2p": 21, "La 4f": 1, "the rest": 1}, "shares_within_0.3_eV_of_the_conduction_band_bottom_percent": {"Yb 4f": 91, "O 2p": 7, "La 5d": 1, "the rest": 1}, "shares_of_the_highest_filled_state_percent": {"Yb 4f": 63, "O 2p": 36, "the rest": 1}, "shares_of_the_lowest_empty_state_percent": {"Yb 4f": 94, "O 2p": 4, "the rest": 1}, "other_spins_edge_below_the_valence_band_top_eV": 0.55, "other_spins_edge_above_the_conduction_band_bottom_eV": 3.3, "top_and_bottom_have_opposite_spins": false}, "ground_state": {"method": "r²SCAN", "program": "our DFT code", "energy_above_hull_meV_per_atom": 0, "magnetic_order": "ferromagnetic", "kind_of_order_is_decided_in_this_method": false}, "notes_on_the_results": {"notes": ["The remaining notes are on the crystal's structure and ground state.", "The crystal's relaxation began in space group Pna2_1 with 20 atoms in the primitive cell, and ended within 0.03 Å of the higher symmetry of space group Pnma.", "The magnetic order is undecided, since the lowest states are too close to rank with confidence.", "The gap depends on the order: in r²SCAN and on the same k-points, another state, with opposed spins and no net moment, has a gap that is 0.10 eV wider."]}, "run_times": {"this_property": ["Our DFT code, r²SCAN single point with density of states (20 atoms, 100 k-points, 630-point k-mesh for the density of states, spin-polarised): 4.3 min on 16 vCPUs (AMD EPYC)."]}}